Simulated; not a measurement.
{"material": "amorphous Sn₄₅Ga₃₈In₁₇ oxide", "family": "amorphous oxide semiconductors", "design": {"base": "Sn", "second": "In", "second_percent": 17, "third": "Ga", "third_percent": 38, "fourth": null, "fourth_percent": 0}, "nominal_atomic_percent": {"Ga": 13.94, "In": 6.24, "O": 63.3, "Sn": 16.51}, "method": "One cell of this glass, which learned potentials quenched from the melt and DFT then relaxed. One cell's values scatter about the glass's. Springs kept the hot anions from pairing. So fast a quench leaves more disorder than a real glass has, and the composition may really crystallise or unmix. VASP then calculated the cells in r²SCAN+rVV10 at one k-point, without spin. A cell counts as relaxed if no force is over 0.15 eV/Å. A learned potential proposes how the ions follow a strain or a field, and directions in which it slides are pinned. That can leave one cell's modulus a fifth too high. The moduli are Voigt's averages, an upper bound. Neighbours are counted within 1.32 times the cation's usual distance to its three nearest anions, and their means are over the cations. The mean bond length averages each kind of bond's median. The formation energy is from the elements' crystals and molecules, whose runs had their own cutoff and k-meshes, with no correction. The electrons' responses are plain r²SCAN's. ε∞ is from our DFT code, by perturbation theory on a 3×3×3 mesh, with the cells as VASP had relaxed them. The ions' part of κ is VASP's, with Born charges from a finite field at one k-point. The spectrum is VASP's, of independent electrons on a 3×3×3 mesh, with the empty bands raised by HSE06's shift. Tauc's line is fitted where α is 30,000 to 200,000 per cm, and no gap is given where it ends well below the cells' lowest transitions. The index is at 633 nm, from our DFT code's ε∞, with that spectrum's dispersion.", "check_against_measurements": {"summary": "Against measurements on dense films and bulk glasses of oxides and oxynitrides, this method's mean error, and its root-mean-square error in a change, were: density 1% low and 5% (45 cases); Young's modulus 18% low and 21% (29 cases); index 1% high and 3% (34 cases); dielectric constant κ 3% low and 37% (76 cases); Tauc gap 13% low and 23% (31 cases, and 1 with no value). Over amorphous materials of all sorts, they were 1% high and 2% for 50 bond lengths, and 1% high and 13% for 53 coordination numbers. No formation energy or thermal conductivity was compared. Those cases had ε∞ from VASP's finite field at one k-point, so the index and κ with our DFT code's ε∞ haven't been compared with measurements.", "properties": {"density": {"bar": "met", "least_change_taken_as_resolved": "12%"}, "Young's modulus": {"bar": "missed, with an error in a change of 21% (23% among films), against a bar of 11% and 64% for predicting no change", "least_change_taken_as_resolved": "26%"}, "refractive index": {"bar": "missed, with an error in a change of 4.1% among films, against a bar of 3.5% and 19% for predicting no change", "least_change_taken_as_resolved": "7%"}, "dielectric constant κ": {"bar": "missed, with an error in a change of 37% (45% among films), against a bar of 15% and 90% for predicting no change", "least_change_taken_as_resolved": "57%"}, "mean bond length": {"bar": "missed, with an error in a change of 2.7% among films, against a bar of 2% and 22% for predicting no change", "least_change_taken_as_resolved": "4%"}, "mean coordination number": {"bar": "missed, with an error in a change of 13% (15% among films), against a bar of 10% and 69% for predicting no change", "least_change_taken_as_resolved": "17%"}}}, "atoms_in_the_cell": {"Ga": 14, "In": 6, "O": 62, "Sn": 16}, "density_g_per_cm3": 6.106, "youngs_modulus_gpa": 109.559, "mean_coordination": 5.25, "mean_bond_length_angstrom": 2.016, "formation_energy_ev_per_atom": -1.847, "static_dielectric_constant": 13.549, "refractive_index": 2.049, "bulk_modulus_gpa": 102.801, "shear_modulus_gpa": 41.425, "electronic_dielectric_constant": 4.027, "hse06_gap_between_levels_at_gamma_ev": 2.794, "failures": [], "structure_from_the_learned_potential": {"cubic_cell_side_angstrom": 10.746, "positions_angstrom": {"Ga": [[2.387, 6.449, 4.54], [4.167, 5.508, 2.419], [7.588, 4.241, 6.09], [1.032, 4.905, 2.433], [8.212, 1.356, 7.606], [8.161, 5.273, 9.238], [5.565, 5.806, 10.637], [0.218, 10.72, 8.803], [10.69, 3.006, 4.943], [6.225, 10.672, 8.927], [3.386, 7.512, 7.186], [7.924, 8.04, 9.832], [2.965, 0.794, 3.642], [3.008, 10.11, 8.666]], "In": [[1.093, 9.314, 4.759], [6.36, 6.847, 7.136], [5.376, 3.203, 8.848], [7.934, 10.504, 1.13], [5.274, 9.915, 5.699], [5.406, 2.607, 3.861]], "O": [[1.686, 0.502, 4.99], [7.767, 6.076, 5.739], [0.799, 3.328, 3.324], [0.463, 8.172, 0.207], [9.608, 4.144, 8.741], [7.534, 9.821, 9.959], [4.306, 4.753, 9.801], [3.654, 5.115, 4.163], [9.253, 6.699, 9.871], [9.612, 4.383, 5.467], [4.177, 1.557, 2.484], [5.803, 9.783, 1.664], [6.968, 4.645, 7.901], [5.833, 3.914, 5.456], [0.959, 2.83, 0.684], [4.009, 2.201, 10.415], [1.549, 0.142, 7.596], [2.11, 5.177, 6.208], [2.665, 4.732, 1.512], [8.258, 10.25, 3.197], [9.294, 0.293, 6.217], [7.499, 2.576, 3.303], [2.386, 7.903, 5.655], [8.067, 2.458, 6.159], [5.703, 7.688, 3.669], [3.714, 3.044, 7.533], [5.519, 4.105, 2.232], [3.229, 9.691, 1.21], [7.13, 10.505, 7.364], [8.303, 8.266, 1.28], [9.142, 2.792, 0.983], [10.506, 5.524, 1.334], [1.604, 10.637, 10.039], [4.95, 6.738, 1.271], [0.676, 6.08, 3.939], [0.487, 8.814, 2.746], [3.484, 2.366, 4.937], [10.19, 9.109, 8.415], [4.01, 0.201, 7.167], [10.115, 8.381, 5.5], [10.09, 0.251, 0.994], [3.809, 9.861, 4.033], [7.058, 4.512, 10.65], [10.574, 6.323, 7.227], [1.381, 3.09, 9.006], [2.984, 7.146, 2.87], [6.57, 1.403, 0.796], [1.57, 0.668, 2.368], [8.938, 6.964, 3.444], [1.446, 5.658, 9.261], [6.549, 6.802, 9.51], [9.924, 1.584, 4.012], [8.001, 7.841, 7.897], [6.798, 1.757, 8.844], [7.292, 8.906, 5.362], [4.451, 5.979, 7.051], [9.654, 1.275, 8.906], [6.13, 0.811, 4.79], [2.379, 8.287, 8.532], [4.614, 10.354, 9.71], [4.987, 8.469, 7.151], [0.878, 2.789, 6.495]], "Sn": [[2.565, 1.523, 6.58], [7.173, 3.204, 1.432], [10.297, 2.831, 10.024], [10.695, 1.831, 2.173], [8.742, 9.218, 6.761], [7.504, 8.371, 3.43], [8.094, 1.01, 4.598], [4.633, 0.55, 0.819], [3.944, 4.325, 5.992], [1.203, 9.863, 1.111], [9.772, 6.374, 5.26], [2.66, 3.726, 10.502], [0.813, 4.57, 7.64], [0.405, 7.37, 9.043], [10.08, 7.376, 1.761], [4.362, 8.555, 2.468]]}}, "structure_relaxed_by_dft": {"cubic_cell_side_angstrom": 10.741, "positions_angstrom": {"Ga": [[2.375, 6.445, 4.55], [4.174, 5.515, 2.42], [7.592, 4.242, 6.08], [1.041, 4.899, 2.427], [8.208, 1.35, 7.597], [8.157, 5.283, 9.23], [5.568, 5.812, 10.638], [0.211, 10.706, 8.809], [10.682, 2.991, 4.943], [6.209, 10.67, 8.911], [3.379, 7.503, 7.186], [7.937, 8.049, 9.833], [2.966, 0.804, 3.651], [3.002, 10.101, 8.676]], "In": [[1.074, 9.322, 4.764], [6.354, 6.844, 7.13], [5.375, 3.213, 8.842], [7.942, 10.51, 1.122], [5.272, 9.924, 5.711], [5.408, 2.608, 3.855]], "O": [[1.68, 0.509, 5.002], [7.761, 6.086, 5.727], [0.811, 3.321, 3.329], [0.484, 8.16, 0.21], [9.604, 4.14, 8.729], [7.536, 9.836, 9.942], [4.305, 4.76, 9.797], [3.645, 5.101, 4.158], [9.272, 6.696, 9.868], [9.599, 4.378, 5.456], [4.182, 1.566, 2.482], [5.808, 9.781, 1.684], [6.966, 4.639, 7.89], [5.833, 3.918, 5.443], [0.96, 2.855, 0.692], [3.998, 2.197, 10.408], [1.541, 0.126, 7.59], [2.108, 5.174, 6.21], [2.675, 4.74, 1.499], [8.258, 10.24, 3.188], [9.299, 0.282, 6.213], [7.508, 2.578, 3.3], [2.371, 7.913, 5.662], [8.075, 2.451, 6.143], [5.696, 7.652, 3.66], [3.706, 3.048, 7.536], [5.528, 4.116, 2.228], [3.23, 9.692, 1.223], [7.112, 10.49, 7.34], [8.305, 8.263, 1.25], [9.136, 2.785, 0.978], [10.481, 5.505, 1.336], [1.609, 10.642, 10.046], [4.948, 6.764, 1.269], [0.661, 6.075, 3.937], [0.482, 8.809, 2.749], [3.485, 2.362, 4.945], [10.178, 9.093, 8.417], [4.017, 0.214, 7.187], [10.105, 8.371, 5.497], [10.093, 0.254, 0.983], [3.82, 9.859, 4.041], [7.063, 4.513, 10.65], [10.574, 6.318, 7.219], [1.381, 3.068, 8.996], [2.975, 7.149, 2.877], [6.566, 1.409, 0.792], [1.569, 0.671, 2.374], [8.923, 6.962, 3.428], [1.447, 5.633, 9.264], [6.565, 6.795, 9.503], [9.92, 1.569, 4.001], [8.0, 7.827, 7.893], [6.784, 1.76, 8.824], [7.28, 8.899, 5.348], [4.45, 5.969, 7.041], [9.644, 1.276, 8.904], [6.126, 0.817, 4.79], [2.366, 8.271, 8.542], [4.61, 10.335, 9.722], [4.981, 8.469, 7.159], [0.874, 2.784, 6.502]], "Sn": [[2.558, 1.522, 6.596], [7.176, 3.207, 1.433], [10.292, 2.831, 10.017], [10.694, 1.834, 2.168], [8.731, 9.205, 6.754], [7.487, 8.367, 3.416], [8.091, 1.003, 4.591], [4.632, 0.553, 0.824], [3.941, 4.315, 5.984], [1.206, 9.857, 1.119], [9.761, 6.37, 5.249], [2.657, 3.731, 10.485], [0.803, 4.561, 7.634], [0.415, 7.359, 9.037], [10.079, 7.367, 1.754], [4.359, 8.551, 2.471]]}}, "run_times": ["r²SCAN response to a field in our DFT code, 4 runs (98 to 101 atoms): 26 to 31 s each on one H100."]}